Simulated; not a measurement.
{"material": "Mo3Al", "structure_type": "A15", "space_group": "Pm-3n (223)", "method": "Plane-wave PAW DFT, on a perfect, fully ordered crystal. r²SCAN, PBEsol and RPBE each relaxed it at 0 K within its space group, and searched its primitive cell for a lower electronic or magnetic state. Each keeps its own lattice. The main method is r²SCAN, whose lattice and moments any further method takes, with no such search. Spin–orbit coupling is left out unless it's named. Each film or square line is a flawless single crystal at 295 K, with the bulk's bands, and with walls that are assumed to scatter every electron diffusely. Grain boundaries, liners, surface states and confinement are left out, so the narrowest widths only show that model's limit. It's solved in the relaxation-time approximation, in which each state takes the transport time of the nearest patch of the Fermi surface in the bulk's full Boltzmann solution for scattering by phonons. A mean is over 192 evenly spread orientations, as for long grains in series.", "lab_check": "This model passed its lab check on elemental metals' films. With diffuse faces the main method differed from 16 measured rises in resistivity of thin single-crystal films, of 6 elemental metals and nearly all from one laboratory, by 39% on average (12 too low), where our limit for passing is 50%, and gave about half of the one magnet's. It differed from 12 less certain values by a factor of 1.5 on average. An earlier study of this model missed a stricter limit on more films. Lines are unchecked. No compound has a firm check.", "conventional_cell_by_method": {"r²SCAN": {"a_A": 4.9461}, "PBEsol": {"a_A": 4.9201}, "RPBE": {"a_A": 4.9913}}, "primitive_cell_in_r²SCAN": {"vectors_A": [[4.9461, 0.0, 0.0], [0.0, 4.9461, 0.0], [0.0, 0.0, 4.9461]], "fractional_sites": [["Al", 0.0, 0.0, 0.0], ["Al", 0.5, 0.5, 0.5], ["Mo", 0.25, 0.0, 0.5], ["Mo", 0.75, 0.0, 0.5], ["Mo", 0.0, 0.5, 0.25], ["Mo", 0.0, 0.5, 0.75], ["Mo", 0.5, 0.75, 0.0], ["Mo", 0.5, 0.25, 0.0]]}, "largest_difference_from_a_fuller_solution_on_the_Cartesian_axes_at_5_to_20_nm_percent": {"r²SCAN": 0.5, "PBEsol": 0.4, "RPBE": 0.5, "r²SCAN with spin–orbit coupling": 0.5}, "widths_nm": [2, 3, 4, 5, 7, 10, 15, 20, 30, 50], "mean_resistivity_uohm_cm": {"r²SCAN": {"bulk": 21.2, "film": [54.6, 44.1, 38.6, 35.2, 31.2, 28.1, 25.6, 24.4, 23.3, 22.4], "line": [91.5, 68.0, 56.2, 49.0, 40.8, 34.7, 29.9, 27.6, 25.3, 23.6]}, "PBEsol": {"bulk": 19.0, "film": [52.1, 41.8, 36.4, 33.0, 29.0, 25.9, 23.4, 22.2, 21.1, 20.2], "line": [89.8, 66.2, 54.3, 47.1, 38.8, 32.6, 27.8, 25.4, 23.1, 21.4]}, "RPBE": {"bulk": 23.2, "film": [57.1, 46.4, 40.8, 37.3, 33.2, 30.0, 27.6, 26.4, 25.2, 24.4], "line": [94.3, 70.5, 58.5, 51.3, 42.9, 36.7, 31.9, 29.5, 27.3, 25.5]}, "r²SCAN with spin–orbit coupling": {"bulk": 21.7, "film": [55.3, 44.7, 39.1, 35.7, 31.6, 28.5, 26.1, 24.9, 23.7, 22.8], "line": [92.3, 68.7, 56.8, 49.6, 41.3, 35.1, 30.4, 28.0, 25.8, 24.0]}}, "least_and_most_of_the_orientations_tried_in_r²SCAN_uohm_cm": {"film": {"5 nm": [27.4, 41.8], "10 nm": [24.4, 31.1], "20 nm": [22.8, 25.7]}, "line": {"5 nm": [39.2, 60.9], "10 nm": [30.5, 40.1], "20 nm": [25.9, 30.0]}}, "by_top_face_in_r²SCAN_uohm_cm": {"(001), with the current along [100]": {"film": {"5 nm": 41.8, "10 nm": 31.1, "20 nm": 25.7}, "line": {"5 nm": 60.9, "10 nm": 40.1, "20 nm": 30.0}}, "(001), with the current at right angles to [100]": {"film": {"5 nm": 41.8, "10 nm": 31.1, "20 nm": 25.7}, "line": {"5 nm": 60.9, "10 nm": 40.1, "20 nm": 30.0}}, "(110), with the current along [001]": {"film": {"5 nm": 37.2, "10 nm": 29.4, "20 nm": 25.2}, "line": {"5 nm": 60.1, "10 nm": 39.5, "20 nm": 29.6}}, "(110), with the current at right angles to [001]": {"film": {"5 nm": 27.4, "10 nm": 24.4, "20 nm": 22.8}, "line": {"5 nm": 47.4, "10 nm": 33.9, "20 nm": 27.2}}, "(111), with the current along [10-1]": {"film": {"5 nm": 33.3, "10 nm": 27.0, "20 nm": 24.0}, "line": {"5 nm": 48.3, "10 nm": 34.5, "20 nm": 27.5}}, "(111), with the current at right angles to [10-1]": {"film": {"5 nm": 33.3, "10 nm": 27.0, "20 nm": 24.0}, "line": {"5 nm": 47.3, "10 nm": 33.8, "20 nm": 27.1}}}, "mean_resistivity_of_a_10_nm_line": {"range_across_methods_as_percent_of_their_mean": 12.0, "over_copper's_in_the_same_functional": {"r²SCAN": 4.27, "PBEsol": 4.06, "RPBE": 4.23, "r²SCAN with spin–orbit coupling": 4.32}}, "mean_resistivity_of_a_5_nm_line": {"range_across_methods_as_percent_of_their_mean": 8.5, "over_copper's_in_the_same_functional": {"r²SCAN": 3.38, "PBEsol": 3.28, "RPBE": 3.32, "r²SCAN with spin–orbit coupling": 3.42}}, "run_times": ["r²SCAN relaxation of the crystal, with a search for lower electronic states, in the DFT code (8 atoms): 35 s on 16 vCPUs (AMD EPYC).", "PBEsol relaxation of the crystal, with a search for lower electronic states, in the DFT code (8 atoms): 16 s on 32 vCPUs (AMD EPYC).", "RPBE relaxation of the crystal, with a search for lower electronic states, in the DFT code (8 atoms): 16 s on 32 vCPUs (AMD EPYC).", "r²SCAN phonons and phonon-limited resistivity, in the DFT code (8 atoms): 449 s on 32 vCPUs (AMD EPYC).", "PBEsol phonons and phonon-limited resistivity, in the DFT code (8 atoms): 300 s on 32 vCPUs (AMD EPYC).", "RPBE phonons and phonon-limited resistivity, in the DFT code (8 atoms): 334 s on 32 vCPUs (AMD EPYC).", "r²SCAN with spin–orbit coupling phonons and phonon-limited resistivity, in the DFT code (8 atoms): 2,106 s on 32 vCPUs (AMD EPYC)."]}